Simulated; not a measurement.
{"step": "W((CH3)3CN)2(N(CH3)2)* → W((CH3)3CN)2* + N(CH3)2*", "face": "tetragonal WSi₂(112)", "about": "Part of a network of reactions for the thermal atomic layer deposition of WSi2 on itself. The slab was cut from the crystal at rev-vdW-DF2's lattice (a = 3.226, c = 7.858 Å), and is 8.4 Å thick, with its lowest 57% of atoms held and Si outermost. In rev-vdW-DF2 it had the lowest surface energy of 19 endings of 9 low-index faces that aren't polar, each in its smallest cell, at chemical potentials midway between those of the film's equilibria with its two neighbouring solids. In rev-vdW-DF2's tests of this slab with Cl, CO and an adatom, a finer k-mesh than the energies' moved an energy of adsorption by up to 0.005 eV (0.3%), a wider cell (where the site was the same) by 0.04 eV (2.4%), and more held layers by 0.09 eV (5.5%), where the percentages are of those energies' mean size. Its outer atoms shift off their symmetric places, in patterns that lie within 0.02 eV a cell of one another. The film is taken to be this form of the crystal, though it may grow in another, or be amorphous.", "method": "Plane-wave PAW DFT in our DFT code. rev-vdW-DF2 made the structures and vibrations, from starts that learned potentials proposed, and r²SCAN+rVV10, optB88-vdW and RPBE are single points on those structures. optB88-vdW is close kin to rev-vdW-DF2, so their agreement shows little, and RPBE has no dispersion, so it binds large fragments too weakly. A star marks what is adsorbed. Each fragment is alone in its cell on a clean face, where a film that grows is crowded and rough. Energies are electronic, with no zero-point energy unless they say so. The slab is W32Si80, with its lowest 64 atoms held, in a cell of 1.66 nm² by 27.5 Å, with a dipole correction. Its k-mesh is 2×2 shifted for structures and 3×3 shifted for energies, which are extrapolated from a Gaussian smearing of 0.2 eV. Each energy had a search for lower electronic states. rev-vdW-DF2's also tested for a magnet, and the other methods have spin only where it found one. Wavenumbers are with the slab held still, so by the reduced mass the stretch of a bond to one of its atoms is too low, by up to about half where that atom is much the lighter. Reactants and products are each at their lowest found, and apart, from runs that aren't among those timed here. Atoms count as bonded within 1.22 times the sum of their covalent radii plus 0.1 Å, and hollows of different stacking aren't told apart.", "search": "The learned potential PET-MAD began 18 scans and 40 guesses with the bonds half made, and refined the lowest, which it also tried at 24 other places. Another learned potential climbed from 32 copies of the lowest tops. DFT tried 2 of the lowest paths, and a lower one may exist. Moves between sites and conformers are taken to be faster than the step. One calculator jumped between all these structures, which is the likely cause of any warning on its trajectory's energy.", "known_errors": ["Against 15 barriers of small molecules on Ru, Rh, Ir and NiAl, derived from measurements (three are those of functionals that match molecular beams, one of them RPBE), the mean absolute error was 0.41 eV (46% of the mean size) in rev-vdW-DF2, 0.50 (55%) in r²SCAN+rVV10, 0.35 (39%) in optB88-vdW and 0.16 (18%) in RPBE. On average rev-vdW-DF2 put the 7 from the gas 0.56 eV (77%) too low, the 5 splittings on the surface 0.29 eV (31%) too low and the 3 recombinations 0.28 eV (22%) too high. In rev-vdW-DF2, 29 differences between them of over 0.2 eV (0.87 on average) were 58% off, and 86% had the right sign. So rev-vdW-DF2 missed our pass mark (0.2 eV and 25%, with differences under 50% off and 85% right in sign). RPBE met it. Trends between faces are barely tested. No measured case had a halogen, a precursor or a large ligand, or was on Mo or a silicide.", "In all 26 whole reactions that were checked against tabulated enthalpies (of metal halides, carbonyls and RuO₄), all four methods put the way from the gaseous precursor to the film too far uphill, by a mean 1.6 to 1.9 eV a molecule (47% to 57% of the mean size). Their spread doesn't show this error, and how it's shared among the steps is unknown.", "A random 162 steps were searched again on PET-MAD alone, about three times as hard and from another seed. In rev-vdW-DF2 its top was over 0.1 eV lower (about 14% of a typical barrier) in 24, and that much higher in 11. Only 10 of the lower ones were converged saddles that lead to the products, and those were at most 0.5 eV lower.", "As a test of the program alone, VASP made r²SCAN+rVV10 single points on the same structures for 1099 steps of smaller fragments without spin. Its barriers differed from our DFT code's by a mean 0.004 eV (0.6% of their mean size), and by at most 0.03."], "outcome": "The top is a saddle that was converged on DFT's forces, with a negative curvature along its mode. DFT relaxations from its two sides gave the structures before and after it. Those could stop at 0.05 eV/Å, so either may be a shelf and no true minimum.", "top_above_the_reactants_eV": {"rev-vdW-DF2": 0.32, "r²SCAN+rVV10": 0.4, "optB88-vdW": 0.31, "RPBE": 0.16, "range": "0.24 eV, 81% of their mean size (0.09 eV without RPBE)"}, "reaction_energy_eV": {"rev-vdW-DF2": -0.6, "r²SCAN+rVV10": -0.65, "optB88-vdW": -0.68, "RPBE": -1.02, "range": "0.42 eV, 57% of their mean size (0.08 eV without RPBE)", "signs": "agree"}, "rates": {"about": "By transition-state theory, at kT/h over the highest in free energy of the top and the two sides, with no tunnelling, diffusion or count of equivalent paths. Where two fragments meet, a constant is per site, and is to be multiplied by both coverages. The adsorbate's atoms vibrate harmonically on a rigid slab, with imaginary modes and those under 50 cm⁻¹ raised to that, which understates the entropy of what is loosely bound.", "°C": [200, 300, 400], "forward": {"rev-vdW-DF2_zero_point_change_to_the_top_eV": -0.06, "rev-vdW-DF2_prefactor_over_the_top_at_300_°C_per_s": "3.3e+13", "log10_rate_constant_per_s": {"rev-vdW-DF2": [10.7, 11.2, 11.6], "r²SCAN+rVV10": [9.8, 10.5, 11.0], "optB88-vdW": [10.8, 11.3, 11.7], "RPBE": [12.4, 12.6, 12.8], "range": [2.6, 2.1, 1.8], "range_without_RPBE": [1.0, 0.8, 0.7]}}, "backward": {"rev-vdW-DF2_zero_point_change_to_the_top_eV": -0.01, "rev-vdW-DF2_prefactor_over_the_top_at_300_°C_per_s": "6.7e+11", "log10_rate_constant_per_s": {"rev-vdW-DF2": [2.2, 3.9, 5.1], "r²SCAN+rVV10": [0.7, 2.7, 4.0], "optB88-vdW": [1.4, 3.2, 4.5], "RPBE": [-0.6, 1.6, 3.1], "range": [2.8, 2.3, 2.0], "range_without_RPBE": [1.5, 1.2, 1.1]}}}, "in_rev-vdW-DF2": {"apart": {"W((CH3)3CN)2(N(CH3)2)*": "W to 5 Si and 2 W; N to 1 Si (×2)", "W((CH3)3CN)2*": "W to 3 Si and 1 W; N to 1 Si (×2)", "N(CH3)2*": "N to 1 Si"}, "along_the_path": {"before": {"eV_against_the_top_on_the_structures_mesh": -0.28, "parting_W1–N34_Å": 2.27, "bonded": "W to 5 Si and 1 W; N to 1 Si (×2)"}, "top": {"eV_against_the_top_on_the_structures_mesh": 0.0, "parting_W1–N34_Å": 2.91, "bonded": "W to 5 Si and 1 W; N to 1 Si (×2)"}, "after": {"eV_against_the_top_on_the_structures_mesh": -0.1, "parting_W1–N34_Å": 3.52, "bonded": "W to 5 Si and 2 W; N to 1 Si (×2)"}}, "at_the_top": {"bonds_to_the_slab_Å": {"W1–Si(s)": [2.6, 2.8, 2.82, 2.86, 3.0], "W1–W(s)": [3.06], "N15–Si(s)": [1.77], "N34–Si(s)": [1.78]}, "own_bonds_Å": {"C2–C6": 1.53, "C6–C7": 1.54, "C6–C11": 1.54, "W1–N15": 1.98, "C6–N15": 1.49, "C16–C20": 1.54, "C20–C21": 1.54, "C20–C25": 1.54, "W1–N29": 1.77, "C20–N29": 1.45, "C30–N34": 1.46, "N34–C35": 1.46}, "bader_charge_e": -1.01, "bader_charges_e": {"W1": 1.4, "C2": 0.02, "C6": 0.36, "C7": 0.02, "C11": 0.02, "N15": -1.5, "C16": 0.02, "C20": 0.39, "C21": 0.01, "C25": 0.03, "N29": -1.06, "C30": 0.32, "N34": -1.37, "C35": 0.33}, "work_function_eV": {"clean": 4.64, "with_it": 3.7}, "d_band_centre_of_the_bonded_atoms_when_clean_eV": -0.3, "largest_move_of_a_slab_atom_Å": 0.32, "wavenumbers_cm-1": "49i 42 53 55 68 76 87 98 102 123 125 132 155 175 185 209 217 226 238 253 259 267 277 278 283 285 288 294 317 356 364 368 390 461 501 506 522 528 549 639 775 790 893 894 898 900 913 927 933 950 1005 1006 1009 1015 1033 1068 1112 1119 1137 1157 1181 1184 1193 1199 1210 1222 1329 1336 1340 1342 1368 1369 1381 1402 1410 1412 1413 1415 1419 1424 1428 1429 1435 1436 1439 1440 1445 1448 1460 1462 2872 2874 2912 2926 2933 2934 2947 2953 2958 2958 2985 2990 3000 3001 3001 3003 3006 3011 3018 3022 3024 3031 3038 3082", "structure_Å": "W1 0.00 0.00 1.00; C2 -0.13 -1.73 4.07; H3 0.01 -2.26 5.02; H4 -1.21 -1.56 3.92; H5 0.37 -0.76 4.13; C6 0.44 -2.57 2.92; C7 -0.31 -3.91 2.89; H8 -1.38 -3.76 2.68; H9 0.09 -4.58 2.11; H10 -0.21 -4.41 3.86; C11 1.94 -2.81 3.12; H12 2.13 -3.31 4.08; H13 2.34 -3.46 2.32; H14 2.50 -1.86 3.10; N15 0.25 -1.87 1.62; C16 2.58 0.99 3.83; H17 2.28 0.07 4.33; H18 3.24 0.74 2.98; H19 3.14 1.61 4.54; C20 1.35 1.78 3.32; C21 1.83 3.13 2.75; H22 0.98 3.72 2.39; H23 2.55 2.99 1.93; H24 2.33 3.71 3.55; C25 0.39 2.06 4.48; H26 -0.06 1.14 4.88; H27 0.93 2.56 5.30; H28 -0.43 2.73 4.15; N29 0.68 1.00 2.30; C30 -2.74 1.97 2.61; H31 -2.07 2.69 2.13; H32 -3.77 2.39 2.59; H33 -2.44 1.84 3.66; N34 -2.68 0.69 1.91; C35 -3.46 -0.35 2.58; H36 -4.55 -0.13 2.54; H37 -3.30 -1.32 2.11; H38 -3.16 -0.41 3.64; Si(s) -0.39 0.01 -1.79; W(s) 2.02 -0.72 -1.18; Si(s) 1.26 1.69 -0.51; Si(s) -1.99 -1.64 -0.53; Si(s) -2.62 0.76 0.13; Si(s) 0.66 -2.54 0.04"}}, "notes": ["Whatever has over nine atoms other than H is in a wider cell than the rest. Each energy is taken against its own cell's clean slab."], "run_times": ["a search for a fragment's poses with the learned potential PET-MAD (150 atoms): 1,541 s on 16 vCPUs (AMD EPYC).", "a search for a step's saddles with the learned potential PET-MAD (150 atoms): 1,842 s on 16 vCPUs (AMD EPYC).", "rev-vdW-DF2 search for a saddle and its ends in our DFT code, with the learned potential PET-MAD choosing the steps (150 atoms): 1,015 s on 16 vCPUs (AMD EPYC).", "rev-vdW-DF2 relaxation of a slab in our DFT code (112 atoms): 51 s on 16 vCPUs (AMD EPYC).", "rev-vdW-DF2 single point on a slab in our DFT code, with a search for lower electronic states, 3 runs (112 to 150 atoms): 35 to 368 s each on 16 vCPUs (AMD EPYC).", "r²SCAN+rVV10 single point on a slab in our DFT code, with a search for lower electronic states, 2 runs (112 to 150 atoms): 165 to 247 s each on 16 vCPUs (AMD EPYC).", "optB88-vdW single point on a slab in our DFT code, with a search for lower electronic states, 2 runs (112 to 150 atoms): 110 to 150 s each on 16 vCPUs (AMD EPYC, Intel Xeon).", "RPBE single point on a slab in our DFT code, with a search for lower electronic states, 2 runs (112 to 150 atoms): 62 to 69 s each on 16 vCPUs (AMD EPYC).", "searches for saddles and their ends with a learned potential, and not DFT (150 atoms): 15 s on one shared H100.", "rev-vdW-DF2 force constants of an adsorbate by finite differences in our DFT code, 7 runs (150 atoms): 650 to 1,016 s each on 16 vCPUs (AMD EPYC, Intel Xeon)."]}